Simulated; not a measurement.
{"formula": "FeAl6", "space_group": "Cmcm", "property": "dilute substitutional solute", "of": {"solute": "Sn"}, "method": {"name": "r²SCAN supercell, relaxed in a fixed cell and corrected for its strain", "program": "dft", "known_error": "In pure non-magnetic metals, plain r²SCAN missed 22 measured heats of solution by 0.13 eV on average and up to 0.5, 32 changes of volume by 0.6 Å³ and up to 3.8, with transition metals' the worst, and 18 bindings with a vacancy by 0.07 eV and up to 0.2, and all three heats at saturation were 0.3 to 0.7 eV too high; no compound was checked."}, "notes": ["One atom of Sn took the place of one of Al or Fe in a supercell of 56 atoms that repeats every 9.8 Å, and the atoms were relaxed in the fixed cell. Each of four unlike sites was calculated.", "An element's sites are numbered in the order in which the structure lists them.", "The remaining notes are on the crystal's structure and ground state.", "r²SCAN puts the magnetic metals Cr, Fe and Co too low in energy beside many of their compounds, so one that has been made can seem unstable, most of all where that element is among its competing phases."], "structure": {"cell": {"a": 7.38, "b": 6.408, "c": 8.682}, "sites": [["Fe", "4c", 0, 0.0386, 0.25], ["Al", "8e", 0.1767, 0, 0], ["Al", "8f", 0, 0.3524, 0.0984], ["Al", "8g", 0.1819, 0.7088, 0.25]], "relaxed_in": "r²SCAN", "starting_structure": "a calculated one from the Materials Project"}, "values": {"replaces": "Al", "site": ["Al", "8g", 0.1819, 0.7088, 0.25], "heat_of_solution_from_its_element_eV": 1.26, "chemical_potential_of_the_replaced_atom_for_that_heat_from_its_element_eV": 0.0, "heat_of_solution_at_saturation_eV": 1.26, "change_of_volume_Å3_per_solute_atom": 7.7}, "ground_state": {"method": "r²SCAN", "program": "dft", "energy_above_hull_meV_per_atom": 6, "magnetic_order": "none"}, "notes_on_the_results": {"notes": ["Its heat of solution on Al3 is 1.26 eV, counted from grey Sn (space group Fd-3m). That is for the growth of the host that favours the solute most, with a chemical potential, counted from the element at 0 K, of 0.00 eV for Al, in equilibrium with elemental Al. The heat would be 1.36 eV on Al1, 1.56 eV on Al2 and 3.49 eV on Fe, in the growth that favours each. None of the compounds of Sn that were calculated would form first in that growth, so the heat at saturation is the same. The higher the heat at saturation, the less dissolves. r²SCAN puts grey tin about 0.1 eV too low beside the metal, which raises a heat that is counted from it.", "With the Sn on Al3, relaxing moves the nearest atoms: 2 Fe by 0.03 Å outwards on average; 9 Al by 0.02 to 0.14 Å outwards. The Sn ends 0.11 Å off the site, and as nearest neighbours has 2 Fe at 2.56 to 2.66 Å and 9 Al at 2.74 to 2.97 Å. By the cell's stress and the host's bulk modulus, each atom of Sn would swell the crystal by 7.7 Å³, or 52% of a mean atom's volume. For the fixed cell's strain, 0.02 eV has been taken off its energy there. This state has no moments, and no run started with one on the solute.", "On Al1 the Sn would change the volume by +8.1 Å³, and has 2 Fe at 2.63 Å and 9 Al at 2.74 to 2.95 Å. On Al2 it would change the volume by +8.4 Å³, and has 1 Fe at 2.52 Å and 10 Al at 2.63 to 2.96 Å. On Fe it would change the volume by +24.4 Å³, and has 10 Al at 2.64 to 2.90 Å.", "No site between the atoms was calculated. Each cell was relaxed again after the Sn had been pushed 0.3 Å off its place, so that no symmetry could hold it. That gained no more than 0.02 eV. A lower form may still have been missed. Zero-point motion and the entropy of vibrations are left out."]}, "run_times": {"this_property": ["Choice of a supercell: 4 s on 16 vCPUs (AMD EPYC).", "r²SCAN single point (14 atoms, 768 k-points): 10 s on 16 vCPUs (AMD EPYC).", "r²SCAN single point, 10 runs: from 8 s (14 atoms, 768 k-points) to 90 s (56 atoms, 192 k-points) on 16 vCPUs (AMD EPYC), summing to 8.8 min.", "r²SCAN relaxation in a fixed cell, 12 runs (56 atoms, 3×3×3 k-mesh): from 21 s (5 steps) to 38 s (6 steps) on 16 vCPUs (AMD EPYC), summing to 5.7 min.", "Together these used 3.9 vCPU-hours.", "Its runs, timed or not, include those on the perfect crystal, but not any shared ones behind its elements' energies and its competing phases."]}}